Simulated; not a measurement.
{"formula": "BaAg2GeSeS3", "space_group": "P1", "property": "electronic permittivity and Born charges", "method": {"name": "HSE06 perturbation theory, with the ions held, on the structure from r²SCAN+rVV10", "program": "dft", "known_error": "In our tests of HSE06 on 19 crystals without moments, the electronic permittivity was typically 2% from the measured one, and at worst 35% too low."}, "notes": ["The indices and the reflectance, at normal incidence, hold well below the gap and above the vibrations, and the polarisability is by Clausius and Mossotti's relation. A single permittivity is a mean over directions, and the single index and the reflectance follow from the mean electronic permittivity. The principal indices are listed lowest first, and the birefringence is their spread.", "Tensors have x along a and y in the plane of a and b, and a Born tensor is that of the atom at its site's listed position, with a row for each direction of the field. An element's sites are numbered in the structure's order.", "The structure's stability wasn't tested in HSE06.", "The remaining notes are on the crystal's structure and ground state.", "r²SCAN+rVV10 puts Cu's and Ag's filled d levels too high, so such a compound's gap is typically 0.6 to 1.1 eV too narrow, and can close."], "caution": "Some of these results are doubtful; see the notes after them.", "structure": {"cell": {"a": 6.277, "b": 6.322, "c": 6.339, "alpha": 112.53, "beta": 114.52, "gamma": 100.87}, "sites": [["Ag", "1a", 0, 0, 0], ["Ag", "1a", 0.4023, 0.3737, 0.0019], ["Ba", "1a", 0.2057, 0.6828, 0.5144], ["Ge", "1a", 0.6871, 0.1674, 0.4903], ["Se", "1a", 0.0421, 0.5291, 0.8887], ["S", "1a", 0.3405, 0.1977, 0.4896], ["S", "1a", 0.669, 0.1493, 0.1257], ["S", "1a", 0.7282, 0.8301, 0.5014]], "relaxed_in": "r²SCAN+rVV10", "starting_structure": "a calculated one from the Open Quantum Materials Database"}, "values": {"electronic_permittivity": 5.88, "refractive_index": 2.42, "principal_refractive_indices": [2.318, 2.443, 2.507], "birefringence": 0.188, "reflectance_below_the_gap": 0.173, "electronic_polarisability_Å3_per_formula_unit": 28.4, "electronic_permittivity_tensor": [[5.73, -0.35, 0.15], [-0.35, 5.72, -0.06], [0.15, -0.06, 6.17]], "born_charges_e": [{"site": "Ag1", "mean": 1.12, "tensor": [[1.09, -0.38, 0.05], [-0.34, 1.09, -0.06], [-0.06, -0.01, 1.17]]}, {"site": "Ag2", "mean": 1.04, "tensor": [[0.93, -0.24, -0.1], [-0.29, 0.76, 0.1], [0.02, -0.03, 1.42]]}, {"site": "Ba", "mean": 2.82, "tensor": [[2.82, 0.15, -0.22], [0.17, 2.9, 0.12], [-0.2, 0.13, 2.73]]}, {"site": "Ge", "mean": 2.82, "tensor": [[2.8, 0.17, 0.21], [0.13, 2.84, -0.13], [0.22, -0.14, 2.82]]}, {"site": "Se", "mean": -1.78, "tensor": [[-1.37, -0.12, -0.14], [-0.04, -1.74, -0.06], [-0.02, -0.13, -2.23]]}, {"site": "S1", "mean": -2.03, "tensor": [[-2.51, 0.23, 0.19], [0.22, -1.85, 0.05], [-0.03, 0.13, -1.72]]}, {"site": "S2", "mean": -1.96, "tensor": [[-1.83, -0.16, 0.15], [-0.2, -1.55, 0.25], [0.24, 0.17, -2.52]]}, {"site": "S3", "mean": -2.02, "tensor": [[-1.93, 0.34, -0.14], [0.35, -2.45, -0.26], [-0.17, -0.11, -1.67]]}]}, "ground_state": {"method": "r²SCAN+rVV10", "program": "dft", "energy_above_hull_meV_per_atom": 2, "magnetic_order": "none"}, "notes_on_the_results": {"notes": ["Where the gap without exact exchange is narrow or closed, as it is here, HSE06's electronic permittivity can be far off."]}, "run_times": {"this_property": ["HSE06 single point (8 atoms, 4×4×4 k-mesh): 26 s on 16 vCPUs (AMD EPYC).", "HSE06 DFPT permittivity and Born charges with their ground state (8 atoms, 4×4×4 k-mesh, 4×4×4 k-mesh for the field's response in a reduced basis, 384-point k-mesh for the sum of the electric susceptibility, 2×2×2 k-mesh for the exact exchange in that response): 21 min on 32 vCPUs (AMD EPYC).", "Together these used 11 vCPU-hours."]}}